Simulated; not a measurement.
{"formula": "Pd9Au2Sn", "space_group": "P4/mmm", "property": "optical response and colour of a metal", "method": {"name": "r²SCAN", "program": "dft", "known_error": "In our tests on 21 metals, its reflectance near 633 nm missed the measured one by 4 percentage points in the median, but by 19 to 28 in copper, TiN and AuAl₂, and in an earlier test by 38 in VN."}, "notes": ["The spectrum is that of independent particles, without local fields or spin–orbit coupling. The free electrons' damping isn't calculated, but taken as 0.1 eV. The transitions between bands are smeared by 0.1 eV, and their lifetimes, which would smooth peaks and dips, are left out.", "A reflectance is a flat surface's at normal incidence, and the colour is that of its mirror reflection in daylight. They and ε are means over polarisations. The film is free-standing and has that mean ε, and the sunlight is AM1.5G. The sphere is far smaller than the wavelength, and a value for a range is a mean over photon energy.", "The lowest plasmon is taken as the first energy at which ε₁ rises through zero with an ε₂ under 2, or under 5 if that zero is sharp."], "values": {"unscreened_plasma_energy_of_free_electrons_eV": 3.96, "least_unscreened_plasma_energy_over_polarisations_eV": 3.56, "polarisation_of_plasmon_and_onset": "across c", "lowest_plasmon_eV": null, "interband_onset_eV": null, "reflectance_percent": {"450 nm": 56, "550 nm": 61, "633 nm": 67, "650 nm": 67}, "permittivity_at_633_nm": {"ε1": -11, "ε2": 17}, "interband_ε2": {"0.5 eV": 151, "0.75 eV": 71, "1 eV": 45, "1.25 eV": 32, "1.5 eV": 24, "2 eV": 16, "3 eV": 10, "5 eV": 5.4}, "plasmonic_quality_−ε1/ε2_at_633_nm": 0.65, "colour_CIELAB": {"L*": 83, "a*": 2, "b*": 5, "C*": 6}, "sunlight_absorbed_by_an_opaque_piece_percent": 31, "daylight_through_a_10_nm_film_percent": 28, "width_of_hyperbolic_range_eV": 0.0, "absorption_of_a_small_sphere_in_water_um2_per_um3": {"400 to 700 nm": 19, "700 to 1350 nm": 3.9}, "mean_interband_ε2_from_800_to_2500_nm": 56}, "structure": {"cell": {"a": 4.01, "c": 11.696}, "sites": [["Pd", "1a", 0, 0, 0], ["Pd", "2e", 0, 0.5, 0.5], ["Pd", "2g", 0, 0, 0.333], ["Pd", "4i", 0, 0.5, 0.1652], ["Au", "2h", 0.5, 0.5, 0.334], ["Sn", "1c", 0.5, 0.5, 0]], "relaxed_in": "r²SCAN", "starting_structure": "a calculated one from the Alexandria database"}, "ground_state": {"method": "r²SCAN", "program": "dft", "energy_above_hull_meV_per_atom": 14, "magnetic_order": "none"}, "notes_on_the_results": {"notes": ["The free electrons' plasma energy is 3.96 eV (4.1 across c and 3.6 along c). The plasmon is given for light polarised across c, where the crystal conducts best. That polarisation's ε₁ first rises through zero at 6.92 eV, but with an ε₂ of 3.2 that is too damped to count as a plasmon. With such a loss a zero counts only if its width is under a fifth of its energy, and this one's width is 5.53 eV. That polarisation has no plasmon up to 24 eV.", "For light polarised across c, the ε₂ of the transitions between bands is already over 1 at 0.3 eV, the lowest energy that is looked at, so no onset is given.", "The absorption of a small sphere of it in water has no strong, clear peak between 0.5 and 5 eV, but rises to 86 μm² per μm³ by 5 eV. The sphere's plasmon needs ε₁ near −3.5 and a small ε₂.", "From 6.93 eV to 7.25 eV, ε₁ is negative for one polarisation and positive for another. But to count as hyperbolic it has to be larger in size than ε₂ in both, and no such range is 0.05 eV wide. Within that stretch it comes nearest at 7.08 eV, where ε is 0.15 + 3.3i across c and −0.14 + 3.1i along c."]}, "run_times": {"this_property": ["r²SCAN single point with independent-particle optics (12 atoms, 324 k-points, 162-point k-mesh for the optics, 210 bands, k·p interpolation between the k-points): 3.9 min on 4 vCPUs (Intel Xeon)."]}}